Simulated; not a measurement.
{"material": "Tm on InGaAs₂(110)", "family": "semiconductors under one contact", "design": {"semiconductor": "InGaAs2", "face": "(110)", "contact": "Tm"}, "name": "Tm on InGaAs₂(110)", "semiconductor": "InGaAs2", "semiconductor_face": "(110)", "contact": "Tm", "contact_structure": "hcp", "contact_space_group": "P6_3/mmc", "spin": "none, so any magnetic order is left out", "terminating_element": null, "segregated_element": null, "method": "Periodic cells of alternating semiconductor and contact, each with two interfaces and its own orientation of the contact, which takes the strain. The learned potential PET-MAD chose each cell's endings and arrangement. Our DFT code then relaxed all but the semiconductor's middle in r²SCAN (PAW, 480 eV). A barrier joins r²SCAN's Fermi level to the bulk's HSE06 band edges through the electrostatic potential in that middle, with spin–orbit coupling in the valence edge. It and the interface energy are means of the cell's two interfaces. The interface energy is against the bulk semiconductor and the strained contact, whose strain energy is the learned potential's, at the chemical potentials given, which are in the middle of any range that is left free, and against the pure element for any added atoms. That with no reservoir has each cell at the potentials that favour it least, of those that the two crystals allow with the difference between the two mixed elements held as given. A relaxation has settled once its forces are under 0.12 eV/Å and the next step promises under 0.03 eV, or once they are under 0.35 eV/Å and two steps have gained under 0.03 eV.", "check_against_measurements": {"summary": "The calculated electron barriers were compared with 84 published values, for cleanly laid metals and a few silicides on 16 semiconductors, and their difference between two semiconductors under one contact was 0.42 eV off (root mean square), or 0.38 eV without two partly finished cases. Diamond, SiC, GaN and ZnO were then set aside, as their barriers had been 0.6 to 1.2 eV off in separate checks of changing the contact, and on the other eleven it was 0.30 eV off, against 0.58 eV for predicting none, with barriers that were 0.16 eV too low on average, and nearly 0.4 eV on ZnS, ZnTe and CdTe. The difference between two contacts on one III–V crystal was worse than predicting none, and so was that between two nitrides or other such compounds on Si or Ge. On Ge, counting a later comparison, six of the seven contacts that were calculated under 0.35 eV measure 0.49 to 0.60. The ordered alloys, InAs, GaSb, AlSb, AlP, BP, BAs, BeTe, CdSe, the polar faces of CdS, compound contacts on any of these but Si and Ge, hole barriers, interface energies and the effect of changing the face are unchecked.", "properties": {"electron barrier": {"bar": "missed, with an error in a change of 0.42 eV, against a bar of 0.40 and 1.50 for predicting no change, once two partly finished cases are counted", "least_change_taken_as_resolved": "0.45 eV"}}, "failed": {"a barrier's change between two contacts on one III–V crystal": "an error in a change of 0.22 eV, against a bar of 0.40 and 0.17 for predicting no change", "a barrier's change between two nitrides or other such compounds on Si or Ge": "an error in a change of 0.36 eV, against a bar of 0.40 and 0.26 for predicting no change"}}, "known_limit": "Where our DFT code holds a lanthanide's 4f shell in the core, it uses pslibrary's PAW files with an added f projector. That projector was set by agreement with VASP, so a repeat in VASP isn't wholly independent.", "notes": ["arsenic's chemical potential is against its layers as r²SCAN relaxed them, which lie much further apart than in grey arsenic", "the 4f electrons of Tm are held in the core, as for a trivalent atom", "every interface is clean and at 0 K; the search lets the outer 3 to 4 Å of each crystal mix, which for a reactive metal can take up most or all of the contact, as that may be only 11 Å thick", "the search is short and can miss the lowest arrangement, and the barriers have no image lowering or band bending", "the k-mesh is shifted to leave out the zone's centre, so states at a band's very edge aren't sampled; a negative barrier means that the Fermi level lies in the band, and its size is rough", "VASP supplied the band edges' small steps from the k-mesh to the true extrema, and the spin–orbit shift", "the learned potential was given Y in place of Tm", "the two mixed elements' chemical potentials differ as the energies of formation of InAs and GaAs do, or as nearly as the contact allows", "InGaAs₂ is an ordered crystal, which stands for the alloy with equal parts"], "caution": "Some of these results are doubtful; see the notes after them.", "electron_barrier_eV": -0.31, "hole_barrier_eV": 0.83, "hse06_band_gap_eV": 0.52, "interface_energy_J_per_m2": -3.46, "interface_energy_with_no_reservoir_J_per_m2": -3.34, "values_are": "means over the cells", "cells_without_a_result": 0, "barrier_standard_error_eV": 0.14, "barrier_standard_error_is": "from the 0.14 eV by which such a contact's cells usually scatter", "chemical_potentials_against_the_elements_eV": {"In": -0.36, "Ga": -0.49, "As": -0.36, "Tm": 0.0}, "cells": [{"contact_face": "(0001)", "contact_strains_percent": [-4.0, -6.6], "area_angstrom2": 98.4, "formula": "As50Ga24In22Tm51", "electron_barrier_eV": -0.31, "hole_barrier_eV": 0.83, "interface_energy_J_per_m2": -3.46, "depth_of_the_deepest_atom_whose_bonding_differs_from_the_bulks_angstrom": 4.2, "k_mesh": [4, 2, 1], "largest_force_eV_per_angstrom": 0.104, "relaxation_settled": true, "thickest_mixed_layer_angstrom": 6.3, "contact_atoms": 51, "contact_atoms_over_3.6_angstrom_from_the_semiconductors": 7, "structure_from_the_learned_potential": {"lattice_angstrom": [[0.0, 5.92, 0.0], [-16.617, 0.0, 0.0], [-2.535, 1.786, 39.788]], "species": ["Tm", "Tm", "Tm", "Tm", "Tm", "Tm", "Tm", "Tm", "As", "As", "Tm", "As", "Ga", "Ga", "Tm", "Tm", "Tm", "Tm", "Tm", "As", "Tm", "As", "Tm", "As", "As", "Tm", "Ga", "Ga", "Tm", "In", "As", "Tm", "Tm", "As", "Ga", "In", "In", "In", "Ga", "Ga", "As", "As", "As", "Ga", "As", "As", "In", "As", "In", "As", "In", "As", "In", "Ga", "As", "Ga", "As", "Ga", "As", "Ga", "As", "As", "In", "As", "In", "As", "In", "As", "In", "Ga", "As", "Ga", "As", "Ga", "As", "Ga", "As", "As", "In", "As", "In", "As", "In", "As", "In", "Ga", "As", "Ga", "As", "Ga", "As", "Ga", "As", "As", "As", "As", "In", "In", "As", "In", "In", "Tm", "Ga", "Tm", "As", "Ga", "In", "Tm", "As", "Tm", "As", "As", "Ga", "Ga", "Tm", "As", "Tm", "Tm", "Tm", "Tm", "Tm", "In", "Tm", "Tm", "As", "As", "As", "As", "Tm", "Tm", "Tm", "Tm", "Tm", "Tm", "Tm", "Tm", "Tm", "Tm", "Tm", "Tm", "Tm", "Tm", "Tm", "Tm", "Tm", "Tm", "Tm"], "cartesian_positions_angstrom": [[-4.278, 1.255, -17.901], [-8.906, 3.304, -17.436], [-12.408, 2.968, -16.885], [-14.444, 6.116, -16.649], [-15.921, 3.329, -17.581], [-10.935, 5.804, -15.954], [-7.942, 6.319, -17.845], [-1.746, 5.131, -15.849], [-1.801, 2.155, -16.419], [-6.267, 1.858, -16.106], [-5.801, 4.657, -16.064], [-8.422, 4.9, -14.753], [-13.079, 4.773, -14.238], [-15.85, 4.844, -14.319], [-8.473, 1.907, -14.262], [-12.9, 1.854, -13.718], [-0.1, 1.952, -13.706], [-3.962, 1.958, -14.097], [-6.312, 4.918, -12.488], [-3.912, 4.919, -14.051], [-10.652, 4.768, -12.188], [-10.5, 1.822, -12.121], [-1.927, 4.828, -11.995], [-6.355, 1.961, -12.49], [-14.614, 1.8, -11.604], [-14.53, 4.769, -11.505], [-2.217, 1.768, -11.596], [-8.307, 2.925, -11.15], [-5.262, 2.012, -9.927], [-8.212, 5.799, -10.04], [-12.235, 4.752, -9.712], [-12.321, 1.817, -9.776], [-16.504, 1.732, -9.634], [-16.666, 4.684, -9.482], [-4.421, -0.783, -10.149], [-2.487, 3.418, -9.227], [-8.434, 3.114, -8.474], [-4.152, 5.788, -7.543], [-12.47, 5.793, -7.33], [-8.412, 5.85, -7.223], [-6.438, 1.506, -7.349], [-14.438, 1.483, -7.462], [-1.97, 1.512, -7.359], [-16.446, 5.885, -7.228], [-10.415, 1.455, -7.411], [-12.462, 4.557, -5.193], [-14.54, 2.96, -5.193], [-8.308, 4.557, -5.193], [-10.385, 2.96, -5.193], [-4.154, 4.557, -5.193], [-6.231, 2.96, -5.193], [-16.617, 4.557, -5.193], [-2.077, 2.96, -5.193], [-12.462, 0.0, -3.116], [-14.54, 1.363, -3.116], [-8.308, 0.0, -3.116], [-10.385, 1.363, -3.116], [-4.154, 0.0, -3.116], [-6.231, 1.363, -3.116], [-16.617, 0.0, -3.116], [-2.077, 1.363, -3.116], [-12.462, 4.557, -1.038], [-14.54, 2.96, -1.038], [-8.308, 4.557, -1.038], [-10.385, 2.96, -1.038], [-4.154, 4.557, -1.038], [-6.231, 2.96, -1.038], [-16.617, 4.557, -1.038], [-2.077, 2.96, -1.038], [-12.462, 0.0, 1.038], [-14.54, 1.363, 1.038], [-8.308, 0.0, 1.038], [-10.385, 1.363, 1.038], [-4.154, 0.0, 1.038], [-6.231, 1.363, 1.038], [-16.617, 0.0, 1.038], [-2.077, 1.363, 1.038], [-12.462, 4.557, 3.116], [-14.54, 2.96, 3.116], [-8.308, 4.557, 3.116], [-10.385, 2.96, 3.116], [-4.154, 4.557, 3.116], [-6.231, 2.96, 3.116], [-16.617, 4.557, 3.116], [-2.077, 2.96, 3.116], [-12.462, 0.0, 5.193], [-14.54, 1.363, 5.193], [-8.308, 0.0, 5.193], [-10.385, 1.363, 5.193], [-4.154, 0.0, 5.193], [-6.231, 1.363, 5.193], [-16.617, 0.0, 5.193], [-2.077, 1.363, 5.193], [-4.144, 4.63, 7.212], [-8.292, 4.649, 7.405], [-12.346, 4.697, 7.353], [-2.163, 2.973, 7.218], [-6.238, 2.985, 7.184], [-0.044, 4.654, 7.423], [-14.534, 2.897, 7.433], [-10.274, 2.708, 7.48], [-14.494, 0.187, 8.937], [-11.436, 0.6, 9.114], [-5.791, 5.459, 9.275], [-2.64, 1.569, 9.331], [-0.787, 6.031, 9.646], [-9.44, 4.927, 10.014], [-12.39, 3.182, 9.87], [-6.1, 2.404, 9.878], [-16.706, 3.063, 10.133], [-14.423, 4.558, 11.282], [-14.371, 1.751, 11.343], [-2.147, 4.943, 11.544], [-7.392, 3.868, 11.404], [-3.823, 2.257, 11.765], [-4.636, 5.118, 11.891], [-7.251, 0.965, 12.156], [-16.368, 0.222, 12.644], [-12.143, 0.151, 12.163], [-9.751, 3.447, 12.99], [-14.41, 3.149, 13.818], [-1.162, 3.154, 13.481], [-6.283, 4.186, 14.22], [-3.049, 5.676, 14.361], [-9.612, 0.614, 13.702], [-5.494, 1.425, 14.501], [-11.864, 4.188, 14.603], [-14.598, 6.254, 14.933], [-3.722, 2.917, 16.572], [-0.69, 1.621, 16.016], [-8.11, 1.806, 15.863], [-16.568, 4.592, 16.364], [-13.228, 4.483, 17.014], [-11.706, 1.444, 15.605], [-9.494, 4.829, 16.308], [-14.546, 1.675, 17.462], [-5.474, 5.91, 17.076], [-5.194, -0.155, 20.621], [-3.567, 2.638, 20.514], [-8.477, 0.039, 19.812], [-6.573, 3.052, 18.671], [-11.879, 0.186, 19.218], [-10.318, 2.946, 18.73], [-15.488, -0.183, 19.875], [-13.511, 2.846, 20.496], [-2.353, -0.215, 18.633], [-0.41, 2.82, 19.58]]}, "structure_relaxed_in_r2scan": {"lattice_angstrom": [[0.0, 5.92, 0.0], [-16.617, 0.0, 0.0], [-2.113, 1.98, 38.939]], "species": ["Tm", "Tm", "Tm", "Tm", "Tm", "Tm", "Tm", "Tm", "As", "As", "Tm", "As", "Ga", "Ga", "Tm", "Tm", "Tm", "Tm", "Tm", "As", "Tm", "As", "Tm", "As", "As", "Tm", "Ga", "Ga", "Tm", "In", "As", "Tm", "Tm", "As", "Ga", "In", "In", "In", "Ga", "Ga", "As", "As", "As", "Ga", "As", "As", "In", "As", "In", "As", "In", "As", "In", "Ga", "As", "Ga", "As", "Ga", "As", "Ga", "As", "As", "In", "As", "In", "As", "In", "As", "In", "Ga", "As", "Ga", "As", "Ga", "As", "Ga", "As", "As", "In", "As", "In", "As", "In", "As", "In", "Ga", "As", "Ga", "As", "Ga", "As", "Ga", "As", "As", "As", "As", "In", "In", "As", "In", "In", "Tm", "Ga", "Tm", "As", "Ga", "In", "Tm", "As", "Tm", "As", "As", "Ga", "Ga", "Tm", "As", "Tm", "Tm", "Tm", "Tm", "Tm", "In", "Tm", "Tm", "As", "As", "As", "As", "Tm", "Tm", "Tm", "Tm", "Tm", "Tm", "Tm", "Tm", "Tm", "Tm", "Tm", "Tm", "Tm", "Tm", "Tm", "Tm", "Tm", "Tm", "Tm"], "cartesian_positions_angstrom": [[-4.266, 0.9, -17.306], [-9.185, 3.408, -16.581], [-12.54, 3.705, -16.714], [-14.35, 6.455, -16.525], [-16.191, 3.435, -17.362], [-10.911, 6.366, -15.467], [-8.196, 6.417, -17.561], [-1.779, 5.086, -15.392], [-1.953, 2.11, -15.958], [-6.408, 2.003, -15.907], [-6.105, 4.754, -15.601], [-8.528, 4.974, -14.186], [-13.089, 5.227, -14.022], [-15.561, 4.565, -14.487], [-8.312, 1.939, -13.811], [-13.015, 2.335, -13.652], [-0.086, 1.933, -13.613], [-4.104, 2.074, -13.816], [-6.458, 4.915, -12.025], [-4.125, 5.033, -13.786], [-10.74, 4.849, -12.172], [-10.647, 1.872, -12.128], [-2.224, 5.014, -11.702], [-6.382, 1.9, -11.959], [-14.635, 1.87, -11.514], [-14.594, 4.856, -11.47], [-2.14, 2.036, -11.645], [-8.534, 3.156, -10.912], [-4.592, 1.796, -9.934], [-8.861, 6.47, -10.042], [-12.323, 4.82, -9.695], [-12.387, 1.914, -9.741], [-16.595, 1.776, -9.657], [-16.608, 4.754, -9.452], [-4.589, -1.097, -9.817], [-2.37, 3.62, -8.949], [-7.071, 3.999, -8.761], [-4.239, 5.896, -7.4], [-12.388, 5.848, -7.297], [-8.295, 5.922, -7.244], [-6.421, 1.678, -7.474], [-14.416, 1.51, -7.476], [-1.935, 1.494, -7.362], [-16.367, 5.904, -7.218], [-10.423, 1.44, -7.469], [-12.462, 4.557, -5.193], [-14.54, 2.96, -5.193], [-8.308, 4.557, -5.193], [-10.385, 2.96, -5.193], [-4.154, 4.557, -5.193], [-6.231, 2.96, -5.193], [-16.617, 4.557, -5.193], [-2.077, 2.96, -5.193], [-12.462, 0.0, -3.116], [-14.54, 1.363, -3.116], [-8.308, 0.0, -3.116], [-10.385, 1.363, -3.116], [-4.154, 0.0, -3.116], [-6.231, 1.363, -3.116], [-16.617, 0.0, -3.116], [-2.077, 1.363, -3.116], [-12.462, 4.557, -1.038], [-14.54, 2.96, -1.038], [-8.308, 4.557, -1.038], [-10.385, 2.96, -1.038], [-4.154, 4.557, -1.038], [-6.231, 2.96, -1.038], [-16.617, 4.557, -1.038], [-2.077, 2.96, -1.038], [-12.462, 0.0, 1.038], [-14.54, 1.363, 1.038], [-8.308, 0.0, 1.038], [-10.385, 1.363, 1.038], [-4.154, 0.0, 1.038], [-6.231, 1.363, 1.038], [-16.617, 0.0, 1.038], [-2.077, 1.363, 1.038], [-12.462, 4.557, 3.116], [-14.54, 2.96, 3.116], [-8.308, 4.557, 3.116], [-10.385, 2.96, 3.116], [-4.154, 4.557, 3.116], [-6.231, 2.96, 3.116], [-16.617, 4.557, 3.116], [-2.077, 2.96, 3.116], [-12.462, 0.0, 5.193], [-14.54, 1.363, 5.193], [-8.308, 0.0, 5.193], [-10.385, 1.363, 5.193], [-4.154, 0.0, 5.193], [-6.231, 1.363, 5.193], [-16.617, 0.0, 5.193], [-2.077, 1.363, 5.193], [-4.192, 4.56, 7.127], [-8.434, 4.551, 7.312], [-12.426, 4.718, 7.358], [-2.182, 2.95, 7.268], [-6.315, 3.017, 7.224], [-0.039, 4.627, 7.462], [-14.574, 2.837, 7.476], [-10.404, 2.695, 7.448], [-14.481, 0.174, 9.002], [-11.512, 0.58, 9.007], [-5.112, 5.727, 9.434], [-2.63, 1.462, 9.356], [-0.704, 5.981, 9.671], [-9.503, 4.948, 9.907], [-12.411, 3.121, 9.854], [-5.876, 2.599, 9.889], [-16.618, 2.91, 10.096], [-14.395, 4.485, 11.215], [-14.279, 1.76, 11.38], [-1.868, 4.702, 11.511], [-7.22, 4.247, 11.209], [-3.698, 2.321, 11.822], [-4.214, 5.199, 11.944], [-7.324, 1.211, 11.902], [-16.214, 0.189, 12.605], [-12.152, 0.074, 12.03], [-9.538, 3.823, 12.861], [-14.267, 3.173, 13.77], [-0.985, 3.077, 13.453], [-6.174, 4.371, 13.987], [-2.873, 5.664, 14.363], [-9.691, 0.916, 13.338], [-5.491, 1.521, 14.106], [-11.668, 4.258, 14.487], [-14.454, 6.222, 14.807], [-3.889, 2.816, 16.244], [-0.727, 1.561, 15.932], [-8.017, 1.998, 15.45], [-16.37, 4.515, 16.15], [-13.044, 4.436, 16.881], [-11.674, 1.457, 15.324], [-9.356, 5.041, 16.331], [-14.444, 1.652, 17.271], [-5.682, 5.848, 16.881], [-5.107, -0.236, 20.398], [-3.488, 2.574, 20.071], [-8.57, -0.366, 19.987], [-6.599, 2.923, 18.464], [-11.956, 0.052, 19.33], [-10.194, 2.544, 18.212], [-15.716, -0.293, 19.32], [-13.645, 2.934, 20.272], [-2.491, -0.361, 18.112], [-0.453, 2.731, 19.085]]}}], "notes_on_the_results": {"notes": ["in cell 1 the two interfaces together are rich in the semiconductor's anions, as the search could choose among a face's endings and add atoms; a real contact with fewer to draw on could have another barrier", "at electron barriers under 0.17 eV the Fermi level is inside r²SCAN's own conduction band, whose electrons may hold the barrier up", "in its cell the two crystals have mixed, so the interface isn't abrupt: the barrier there is that of the mixed layer found, and not of the contact's own crystal and face, and the interface energy includes the heat of that reaction, as far as this thin cell and short search let it go", "the search could add or remove atoms at the chemical potentials given, as if from a reservoir, and the interface energy includes what that gained; had the two crystals been their only source, with pure elements left over or the alloy's proportions shifted, the same cells would give −3.34 J/m², or less if those elements reacted in turn", "in cell 1 the thin contact has sheared, changed its structure or lost its order, as most atoms in its middle have left its crystal's sites, and the interface energy includes what that gained", "the learned potential has this contact's own cell up to 4% from r²SCAN's, so its choice of cells, and the strain energy that the interface energy rests on, are less sure", "the calculated gap is 0.2 to 0.4 eV narrower than the measured one"]}, "run_times": ["structure search with the learned potential PET-MAD, 2 runs (147 atoms): 508 to 840 s each on 16 vCPUs (AMD EPYC, Intel Xeon).", "r²SCAN relaxation in our DFT code (147 atoms): 1,217 s on 16 vCPUs (AMD EPYC).", "r²SCAN single point in our DFT code (147 atoms): 211 s on 60 vCPUs (AMD EPYC)."]}